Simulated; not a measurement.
{"property": "capture of carriers at a defect's level", "host": "monoclinic HfO₂", "formula": "HfO2", "space_group": "P2_1/c", "defect": "a vacancy of O next to an interstitial H", "symbol": "v_O–H_i", "level": "(+2/+1)", "lies_on": "site 2 of O's 2 kinds (3 Hf at a mean 2.08 Å in the crystal)", "method": "Every value is calculated by DFT, and not measured, in our plane-wave PAW DFT code. Each is under its method's name: the screened hybrid HSE06; DD-r²SCAN, which is r²SCAN with a share of 1/ε∞ = 0.22 of unscreened exact exchange; the middle-range hybrid HISS; or plain r²SCAN, whose gap is too narrow. The cell has 144 sites, on r²SCAN's lattice, with one mean-value k-point and smooth cutoffs centred on 510 eV (HSE06 and HISS) and 540 eV (DD-r²SCAN and r²SCAN). Each charge's start came from a search of many sites, shapes and spins in r²SCAN and HSE06, on an earlier build. HSE06 relaxed those starts. To find two states that a downhill path joins, one charge's structure is then given the other charge and relaxed. Each method relaxed both states at those spins, and followed each along the line through the minima, with closed shells kept unpolarised. Lower electronic states were searched for at both minima's structures, and not at the other points. The points take a looser SCF tolerance than the default, which moved a test's energy by under 0.2 meV. Where the carrier leaves its orbital on the defect, the difference of the two curves is extended as a straight line. Levels have Kumagai and Oba's correction (Phys. Rev. B 89, 195205), and count from that method's own band edges. The ions beyond the cell are added, as a second vibration that a point charge displaces, to the relaxation energies, Huang–Rhys factors, light, barriers and cross-sections. Cross-sections follow Alkauskas, Yan and Van de Walle (Phys. Rev. B 90, 075202), on each method's anharmonic curves. All take HSE06's electron–phonon coupling with the bands within 26 meV of the edge, uncorrected for the cell's charge, and a point charge's Sommerfeld factor at HSE06's harmonic mean mass. That analysis is by our own code. There is no spin–orbit coupling, dispersion term, vibrational entropy or narrowing of the gap by vibrations.", "lab_check": {"result": "This kind missed most of the marks that were set before it was compared with measurements. Only its levels passed. The figures are HSE06's, mostly for Si, Ge and GaN, and no gate oxide or silicon nitride was checked.", "levels": "Passed in HSE06 and DD-r²SCAN, and missed in the other two. 55 of 57 were found, and missed by 0.13 eV on average (10% of the gap), and by up to 0.67. DD-r²SCAN's missed by 0.13, HISS's by 0.18 and r²SCAN's by 0.28. Differences within a host missed by 0.14 eV, which is 90% of their mean size, though those over 0.2 eV had the right sign in 93% of pairs. The only three in oxides (Ga₂O₃ and ZnO) were all about 0.4 eV too shallow (34 to 71% of their depth). HSE06's gaps of GaN and AlN are 8% too narrow, and the other hybrids' 5 to 16% too wide. Oxides' gaps may be further off.", "relaxation_energies": "Missed. 20 were too large by 0.17 eV on average (53% of the measured mean), as an offset and not a factor, and the other hybrids' were larger still. In GaN about 0.07 eV of that comes from how the measured ones are defined. Changes within a host were good to 28%, and those over 0.1 eV had the right sign in 96% of pairs. Ten phonon energies were 37% too low, largely as they leave out the ions beyond the cell.", "light": "Missed. All 16 energies were too low, by 0.45 eV on average (17%; DD-r²SCAN's missed by 12% and HISS's by 11%) and by up to 1.3 in ZnO, though changes over 0.2 eV within a host all had the right sign. Ten widths in GaN were within 11% on average, but their order was unreliable.", "cross_sections": "Missed badly. 30 of 44 got a value. The 16 that release under three times their relaxation energy were off by a median factor of 10, and by up to 10⁵. The other 14 were off by a median factor of about 6,000, and by up to 10¹⁰ or more, nearly all too low, as were all 7 at attractive centres.", "barriers": "Missed. The cross-sections' own had a value for only 11, which missed by 0.02 eV on average, or as much as their size. Of the 16 classical barriers on the curves, 8 were under 0.1 eV, and the rest were 0.12 to 2.3 eV. So a high barrier or a small cross-section here doesn't show that the real capture is slow."}, "known_error": "A random sample, of 69 levels of 25 defects, was repeated in HSE06 in a cell about twice as large, at one k-point. In gaps over 2 eV the levels moved by 0.3% of the gap on average, the relaxation energies by 1.5% of their mean and the barriers by 5% of theirs. In narrower gaps those were 1.3%, 7% and 27%, the last mostly in a few cases. Cross-sections typically moved under twofold, but at worst by over 10⁵ (in Ge). By the later, fuller set of those repeats, about one in nine distances between the minima, and one in seven Huang–Rhys factors, moved by 10% or more. Searching 26 crossings in all coordinates changed their barriers by about 20% of their mean, and lowered 5 by over 0.1 eV. In a small cell, VASP's HSE06 repeated 172 sums of the two relaxation energies to 0.3% of their mean in the wider gaps, and to 0.5% in the narrower. In one more it ended in another electronic state, and was 55% higher. A barrier that rests on an extended curve is rough. Searching 61 defects again, with three times the random moves, found a lower state at 7 of their 183 stable charges (4%).", "definitions": "Q is the mass-weighted distance along the straight line from the higher charge's minimum (x = 0) to the lower's (x = 1). A charge's relaxation energy is its energy at the other's structure above its own minimum. Its phonon energy is from the cell's curvature along Q about that minimum, and its Huang–Rhys factor counts the phonons in its relaxation. A barrier on the curves is the least classical energy at which the two states meet, with the carrier at its band's edge. Tunnelling or a crossing off the line can make a real activation energy far lower, and a repulsive centre's field adds to it. Marcus's is (released − λ)²/4λ, for the mean relaxation energy λ, where the two are within twofold. A capture is inverted if it releases more than the final charge's relaxation energy. Light's energies are vertical ones, between the level and that band's edge. They're given where they lie in the gap and both charges keep the carrier on the defect, and don't show that it glows. A width is at half height, for a Gaussian. It takes one vibration along the line for all those in the cell, and so is narrower than they would give wherever soft and stiff ones both take part. A cross-section is for direct capture by many phonons alone, into one final structure, and is the coefficient over √(3kT/m), with the density-of-states mass. It leaves out capture through excited or hydrogen-like states, other vibrations, Auger capture and light, so a real one can be far larger. The carrier is taken to be in its band, though many oxides trap holes by themselves. A host's atom between the sites, with an empty site beside it, has sometimes just swung aside by about 1 Å, with its bonds whole. A small v is a vacancy.", "notes_with_values_in_HSE06_unless_they_name_another_method": ["In this host HSE06 traps a hole with no defect, about 0.11 eV from its band's edge. So a defect binds one only by as much as its level is deeper than that.", "Some of these results are doubtful; see the notes after them."], "band_gap_eV": {"HSE06": 5.72, "DD-r²SCAN": 6.58, "HISS": 6.58, "r²SCAN": 4.59}, "level_above_valence_band_eV": {"HSE06": 0.07, "DD-r²SCAN": 0.54, "HISS": 0.55}, "distance_between_the_minima_u½Å": {"HSE06": 3.11, "DD-r²SCAN": 3.38, "HISS": 3.54}, "longest_move_of_an_atom_Å": {"HSE06": 0.14, "DD-r²SCAN": 0.15, "HISS": 0.16}, "part_of_each_relaxation_energy_from_ions_beyond_the_cell_eV": 0.28, "states": [{"charge": 2, "net_spin_μB": 1, "structure_in_HSE06": "One H lies on a 3-fold site of O, with 3 Hf at 2.10 to 2.20 Å and 2 O at 2.43 to 2.48 Å.", "relaxation_is_a_rough_one_from_an_extended_curve_in": "HSE06, DD-r²SCAN and HISS", "relaxation_energy_eV": {"HSE06": 0.83, "DD-r²SCAN": 1.12, "HISS": 1.24}, "phonon_energy_meV": {"HSE06": 24, "DD-r²SCAN": 26, "HISS": 27}, "Huang_Rhys_factor": {"HSE06": 26.0, "DD-r²SCAN": 36.0, "HISS": 39.0}}, {"charge": 1, "net_spin_μB": 0, "structure_in_HSE06": "One H lies on a 3-fold site of O, with 3 Hf at 2.10 to 2.19 Å and 2 O at 2.43 to 2.47 Å.", "relaxation_energy_eV": {"HSE06": 1.19, "DD-r²SCAN": 1.33, "HISS": 1.45}, "phonon_energy_meV": {"HSE06": 29, "DD-r²SCAN": 29, "HISS": 29}, "Huang_Rhys_factor": {"HSE06": 35.0, "DD-r²SCAN": 40.0, "HISS": 44.0}}], "electron_capture": {"reaction": "v_O–H_i(+2) + e⁻ → v_O–H_i(+1)", "centre": "attractive", "energy_released_eV": {"HSE06": 5.65, "DD-r²SCAN": 6.04, "HISS": 6.03}, "barrier_on_the_curves_eV": {"HSE06": "over 2.5", "DD-r²SCAN": "over 2.5", "HISS": "over 2.5"}, "Marcus's_barrier_eV": {"HSE06": "over 2.5", "DD-r²SCAN": "over 2.5", "HISS": "over 2.5"}, "emitted_light_eV": {"HSE06": 4.46, "DD-r²SCAN": 4.71, "HISS": 4.58}, "its_width_at_0_K_eV": {"HSE06": 0.54, "DD-r²SCAN": 0.54, "HISS": 0.55}, "doubts_on_the_cross_section": "In HSE06 the capture releases over three times its relaxation energy, where one vibration gives far too little, and other routes usually take over. An attractive centre often captures much faster through its hydrogen-like states.", "direct_multiphonon_cross_section_at_300_K_cm²": {"HSE06": "under 1e-24", "DD-r²SCAN": "under 1e-24", "HISS": "under 1e-24"}, "in_HSE06": {"coupling_eV_per_u½Å": 0.0093, "coupling_taken_at": "v_O–H_i(+2)", "Sommerfeld_factor_at_300_K": 21.0}}, "hole_capture": {"reaction": "v_O–H_i(+1) + h⁺ → v_O–H_i(+2)", "centre": "repulsive", "energy_released_eV": {"HSE06": 0.07, "DD-r²SCAN": 0.54, "HISS": 0.55}, "barrier_rests_on_an_extended_curve_in": "HSE06 and DD-r²SCAN", "barrier_on_the_curves_eV": {"DD-r²SCAN": 0.08}, "Marcus's_barrier_eV": {"HSE06": 0.22, "DD-r²SCAN": 0.1, "HISS": 0.12}, "absorbed_light_that_frees_the_carrier_eV": {"HSE06": 1.26, "DD-r²SCAN": 1.87, "HISS": 1.99}, "direct_multiphonon_cross_section_at_300_K_cm²": {"HSE06": 1.7e-19, "DD-r²SCAN": 1.5e-17, "HISS": 4.8e-18}, "its_range_among_the_hybrids_in_decades": 1.9, "in_HSE06": {"coupling_eV_per_u½Å": 0.078, "coupling_taken_at": "v_O–H_i(+2)", "Sommerfeld_factor_at_300_K": 0.0014, "coefficient_at_300_K_cm³_per_s": 1.1e-12, "cross_section_cm²": {"150 K": 2.7e-22, "450 K": 2.8e-18}, "its_activation_energy_near_300_K_eV": 0.2}}, "agreement_between_methods": {"the_level_lies": {"in the gap's lower half": "HSE06, DD-r²SCAN and HISS"}, "the_lower_barrier_on_the_curves_is": {"the hole's": "HSE06, DD-r²SCAN and HISS"}, "the_electron's_capture_is": {"inverted": "HSE06, DD-r²SCAN and HISS"}, "the_hole's_capture_is": {"not inverted": "HSE06, DD-r²SCAN and HISS"}, "range_of_λ_among_the_hybrids_as_percent_of_its_mean": 28}, "atoms_in_HSE06": {"orbital_that_takes_the_carrier": "By Löwdin's projections at x = 0.5 and one k-point, which can make like atoms differ, it has 45% on O14 (mostly p), 8% on O10 (mostly p), 8% on O8 (mostly p), 7% on O9 (mostly p) and 6% on O11 (mostly p), and 83% on the half of the atoms that is furthest from the defect.", "bonds_and_near_distances_that_change_most_Å_from_+2_to_+1": ["Hf4–O14 2.180 → 2.041", "O7–Hf4 2.126 → 2.247", "Hf5–O14 2.246 → 2.131", "Hf6–O14 2.147 → 2.052", "O12–Hf6 2.170 → 2.250", "O13–Hf6 2.083 → 2.158"], "shortest_distances_between_a_vacancy's_neighbours_Å": ["Hf–Hf 3.42 → 3.42 (3.31 in the perfect crystal)", "Hf–Hf 3.55 → 3.55 (3.41 in the perfect crystal)", "Hf–Hf 4.08 → 4.08 (3.91 in the perfect crystal)"], "columns": "atom | place at x = 0, in Å from the defect's middle | move to x = 1, in Å | moments at x = 0 and 1, in μB | Bader charges likewise", "nearest_atoms": ["H1 | 0.03 0.01 -0.01 | 0.00 0.00 -0.01 | 0.00 0.00 | -0.63 -0.63", "Hf1 | 1.78 -1.12 0.30 | 0.00 0.00 0.00 | 0.00 0.00 | 2.72 2.71", "Hf2 | -1.26 1.57 0.76 | 0.01 0.00 -0.01 | 0.00 0.00 | 2.74 2.74", "Hf3 | -0.79 -0.70 -1.93 | 0.01 0.01 0.00 | 0.00 0.00 | 2.74 2.73", "O1 | -2.20 0.47 -0.86 | 0.00 0.00 0.00 | 0.00 0.00 | -1.41 -1.42", "O2 | 0.94 -1.72 -1.55 | 0.01 0.01 -0.01 | 0.00 0.00 | -1.36 -1.36", "O3 | -0.44 0.80 2.56 | 0.02 -0.01 -0.04 | 0.00 0.00 | -1.37 -1.37", "O4 | 0.39 0.83 -2.57 | 0.01 0.02 0.01 | 0.00 0.00 | -1.36 -1.36", "O5 | 0.49 -2.50 1.03 | 0.00 -0.01 -0.01 | 0.00 0.00 | -1.36 -1.36", "O6 | 0.53 2.52 0.96 | 0.00 0.01 -0.01 | 0.00 0.00 | -1.36 -1.36", "O7 | -3.58 -2.20 9.76 | 0.00 0.00 0.00 | 0.00 0.00 | -1.40 -1.41", "O8 | -0.88 0.03 5.28 | 0.02 0.00 -0.08 | 0.06 0.00 | -1.33 -1.36", "Hf4 | -2.58 -0.74 8.60 | 0.08 0.09 -0.04 | 0.00 0.00 | 2.78 2.78", "Hf5 | -2.08 1.56 5.90 | 0.02 -0.05 0.05 | 0.00 0.00 | 2.78 2.78", "O9 | -0.78 -1.69 8.81 | 0.01 -0.05 0.04 | 0.05 0.00 | -1.33 -1.36", "O10 | -0.81 3.35 8.86 | 0.03 0.09 -0.01 | 0.06 0.00 | -1.33 -1.36", "O11 | -1.74 0.04 10.40 | 0.00 -0.03 0.05 | 0.04 0.00 | -1.34 -1.36", "O12 | 1.55 3.01 9.75 | -0.02 -0.02 0.01 | 0.00 0.00 | -1.40 -1.41", "O13 | 2.00 3.08 7.14 | -0.04 -0.03 0.00 | 0.00 0.00 | -1.40 -1.41", "O14 | -1.24 0.81 7.84 | -0.07 0.03 -0.01 | 0.71 0.00 | -0.88 -1.36", "Hf6 | 0.53 2.00 8.13 | -0.13 -0.06 -0.01 | 0.00 0.00 | 2.76 2.78"], "about_those_places": "The cell is periodic, and some of these atoms lie nearer to each other, or to the defect's middle, by their images in the next cell than by these places."}, "curves_in_HSE06": {"columns": "x | Q in u½Å | the cell's energy in eV above its own minimum, of v_O–H_i(+2) | of v_O–H_i(+1). Brackets mark a point that the curve leaves out, as one charge's electrons are changing their state there or before it, and a dash one that wasn't obtained.", "points": ["-1.82 | -5.67 | 2.605 | 6.713", "-1.35 | -4.21 | 1.405 | 4.731", "-0.90 | -2.81 | 0.611 | 3.148", "-0.49 | -1.54 | 0.176 | 1.974", "0.00 | 0.00 | 0.000 | 0.905", "0.25 | 0.78 | 0.038 | 0.515", "0.50 | 1.56 | 0.128 | 0.232", "0.75 | 2.33 | (0.196) | 0.059", "1.00 | 3.11 | (0.207) | 0.000", "1.39 | 4.32 | (0.353) | 0.147", "1.78 | 5.54 | (0.793) | 0.610", "2.17 | 6.74 | (1.566) | 1.412", "2.56 | 7.98 | (2.736) | 2.614"]}, "host_crystal": {"primitive_cell_Å": ["5.1136 0.0000 -0.0068", "0.0000 5.1816 0.0000", "-0.8647 0.0000 5.2237"], "supercell_matrix": [[-1, 2, -1], [1, 2, 1], [2, -1, -1]], "nearest_image_Å": 12.4, "means_over_directions_in_r²SCAN": {"optical_permittivity": 4.55, "static_permittivity": 17.6, "mean_longitudinal_optical_phonon_meV": 83}, "masses_of_one_band_and_valley_in_HSE06": {"electron": {"density_of_states": 1.6, "harmonic_mean": 1.3}, "hole": {"density_of_states": 3.1, "harmonic_mean": 2.7}}}, "notes_on_the_results": {"notes_with_values_in_HSE06_unless_they_name_another_method": ["This v_O–H_i(+2) lies 0.93 eV above the lowest that was found at that charge, and so is metastable. The level between the two charges' lowest states is at 1.00 eV from the valence band's edge.", "v_O–H_i(+2) is never the lowest charge (a negative U), by at least 1.27 eV: +3 and +1 are equal at 2.27 eV from the valence band's edge.", "In the search for starts this pair at +2 lay above its separated parts at every Fermi level, so there it isn't bound, and would last only while they can't move.", "In r²SCAN a carrier spread over the cell on relaxing, so there are no values.", "With no defect, this host traps two holes in HSE06 as an O–O bond, and this level is little deeper than that, if at all. "]}, "run_times": ["HSE06 relaxation and search for lower electronic states in our DFT code, 4 runs (144 atoms): 30 to 87 s each on one H100.", "HSE06 in our DFT code: both charges' relaxations, the points of both curves, and the searches for lower electronic states (144 atoms): 273 s on one H100.", "HSE06 relaxation of the perfect supercell, and band edges in the primitive cell, in our DFT code (144 atoms): 19 s on one H200.", "HSE06 electron–phonon couplings with the band edges in our DFT code (144 atoms): 140 s on one H100.", "DD-r²SCAN in our DFT code: both charges' relaxations, the points of both curves, and the searches for lower electronic states (144 atoms): 334 s on one H100.", "DD-r²SCAN relaxation of the perfect supercell, and band edges in the primitive cell, in our DFT code (144 atoms): 17 s on one H200.", "HISS in our DFT code: both charges' relaxations, the points of both curves, and the searches for lower electronic states (144 atoms): 333 s on one H100.", "HISS relaxation of the perfect supercell, and band edges in the primitive cell, in our DFT code (144 atoms): 49 s on one H200.", "r²SCAN in our DFT code: both charges' relaxations, the points of both curves, and the searches for lower electronic states (144 atoms): 995 s on 32 vCPUs (Intel Xeon 6975P-C).", "r²SCAN relaxation of the perfect supercell, and band edges in the primitive cell, in our DFT code (144 atoms): 20 s on 32 vCPUs (AMD EPYC)."]}